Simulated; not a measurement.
{"formula": "Ti3Pd4Si4", "space_group": "Immm", "property": "electric field gradients and quadrupole couplings", "method": {"name": "r²SCAN", "program": "our DFT code", "known_error": "In our tests on 74 crystals, none a known magnet or with a U, 83 quadrupole couplings lay typically 10% from the measured ones, but small ones can be far off, and in four salts with nearly degenerate d orbitals Fe's Mössbauer splittings were mostly 1.6 to 3 times too large."}, "notes": ["The gradients are for atoms at rest. Vzz is the tensor's principal value of largest size. A coupling is the size of eQVzz/h, for the isotope's tabulated quadrupole moment Q (Stone, IAEA, INDC(NDS)-0833, 2021). A site's number counts its element's sites in the structure's order.", "The gradient at Pd is what is left of large parts that cancel. In our repeats of gradients over 0.3 × 10²¹ V/m² that passed our other checks, our DFT code's and VASP's sizes differed by over a quarter at 3 of 36 sites of Pd and 12 of 55 of Pt.", "The gradients are those of the magnetic state, whose order, uneven filling of the orbitals or slight distortion can give a site a gradient or an asymmetry that the structure's symmetry forbids. Where it makes a site's atoms differ, the largest is given. An NQR line leaves out the hyperfine field of that order, which would split it."], "caution": "Some of these results are doubtful; see the notes after them.", "structure": {"cell": {"a": 3.852, "b": 6.763, "c": 12.664}, "sites": [["Ti", "2a", 0, 0, 0], ["Ti", "4j", 0.5, 0, 0.383], ["Pd", "8l", 0, 0.2961, 0.3271], ["Si", "4h", 0, 0.1796, 0.5], ["Si", "4i", 0, 0, 0.2158]], "relaxed_in": "r²SCAN", "starting_structure": "a calculated one from the Alexandria database"}, "values": {"sites": {"Ti1": {"Vzz_1e21_V_per_m2": 2.99, "asymmetry": 0.95, "Vzz_axis": "along b", "isotope": "49Ti", "quadrupole_coupling_size_MHz": 17.9, "highest_NQR_line_MHz": 3.46}, "Ti2": {"Vzz_1e21_V_per_m2": 2.5, "asymmetry": 0.77, "Vzz_axis": "along b", "isotope": "49Ti", "quadrupole_coupling_size_MHz": 15.0, "highest_NQR_line_MHz": 3.0}, "Pd": {"Vzz_1e21_V_per_m2": -2.41, "asymmetry": 0.36, "isotope": "105Pd", "quadrupole_coupling_size_MHz": 38.4, "highest_NQR_line_MHz": 11.3}, "Si1": {"Vzz_1e21_V_per_m2": -3.01, "asymmetry": 0.89}, "Si2": {"Vzz_1e21_V_per_m2": -1.82, "asymmetry": 0.47}}}, "ground_state": {"method": "r²SCAN", "program": "our DFT code", "energy_above_hull_meV_per_atom": 74, "magnetic_order": "antiferromagnetic", "kind_of_order_is_decided_in_this_method": false}, "notes_on_the_results": {"notes": ["At Pd, Si1 and Si2, a coarser mesh of k-points may change the gradient by up to a quarter, or by 0.04 × 10²¹ V/m² where it is small.", "Where the asymmetry is near 1, Vzz's sign and axis say little.", "The remaining notes are on the crystal's structure and ground state.", "The magnetic order is undecided, since the lowest states are too close to rank with confidence. Only some starts reach its moments, and DFT often gives such a metal moments that the real one lacks, so this one's may not be real."]}, "run_times": {"this_property": ["Our DFT code, r²SCAN single point with electric field gradients, 2 runs (22 atoms, spin-polarised): 61 s (288 k-points) and 96 s (560 k-points) on 16 vCPUs (AMD EPYC)."]}}